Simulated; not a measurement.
{"material": "Bi3Se4", "space_group": "R-3m (166)", "method": "Plane-wave PAW DFT in our DFT code, on a perfect, fully ordered crystal, which may really be disordered, or stable only at another pressure or temperature. The main method, r²SCAN, relaxed it at 0 K within its space group, and searched its primitive cell for a lower electronic or magnetic state. Its Fermi surface is in r²SCAN, PBEsol, LAK (the meta-GGA of Lebeda, Aschebrock and Kümmel), HSE06 and r²SCAN with spin–orbit coupling, all from that structure and any moments, with no further search. Spin–orbit coupling is left out unless it's named. The interpolated bands were cut into sheets at a row of energies, for a thermal mean at 295 K, and Chambers's formula was summed over the electrons' semiclassical orbits on them, without magnetic breakdown. Except in any section on phonons, the scattering isn't calculated. Every state is assumed to have either the same mean free path λ or the same relaxation time, whose size then cancels from the weak-field Hall coefficient.", "definitions": "The Hall tensor R is that of E = (R B) × J, and is negative for electrons. Its mean is a third of its trace. The Hall density is 1/|eR|, from that mean, and counts the carriers only for a single round pocket. ρλ is the resistivity times an equal path, and its mean is that of the mean conductivity. The Hall mobility is the size of the mean R over the mean resistivity, so in an anisotropic metal it mixes directions. It's left out where the anisotropy is extreme, or puts it above the mobility for every choice of axes. The ballistic conductance is per area of the named plane. x lies along a, y in the plane of a and b, and z at right angles to both.", "tests": "Our tests, as shares of a Hall tensor's largest component (or of 0.5e-10 m³/C, if that is more), for assumed scattering: in the main method, finer meshes and sheets moved about 4,000 metals' tensors at 0 K by a median 0.3%, about one in 100 by over 10%, and the worst by 56%. Our own sum over the triangles stands in for the orbits where the usual sheets failed, where ρλ differs over tenfold between directions, or where the tensors at 0 and 295 K lie very far apart. In PBEsol, VASP with BoltzTraP2 repeated 131 cells of up to 8 atoms within a median 2.5% for equal paths and 5% for equal times, though a tenth were over about 20% off, and the worst 73%. The finer settings moved the mean transverse magnetoresistance at 100 T nm by a median 0.3% of itself and up to 20%, where it's over 0.001%. HSE06's k-mesh is twice as coarse as the others', and neither it nor the phonons' meshes were tested.", "lab_check": "Our Hall coefficients missed their lab check, which was fixed beforehand for equal paths. In 15 nonmagnetic compounds at room temperature, two of them silicides and none an aluminide, the main method's differed from the measured ones by a median 59%, with one sign wrong, and 5 of 14 elements' signs were wrong too. For equal times the compounds' differed by 57%, with no sign wrong. With the phonons' own scattering they differed by 39%, with no sign wrong, in the 14 that gave a value. Most of the measurements are of films or were read off figures, and three doubtful ones were left out. Other studies of three of our worst misses, which we looked for only afterwards, differ from those used by up to tenfold and lie nearer to ours, so these figures may overstate our errors up to twofold.", "doubts": ["Dispersion may matter to its structure, and was left out, so any weakly bound layers or chains may lie too far apart.", "Some of these results are doubtful; see the notes after them."], "with_the_phonons'_scattering": "Its phonons weren't calculated, so its stability is unchecked too.", "Hall_coefficient_at_295_K_for_assumed_scattering_1e-10_m3_C": {"r²SCAN": {"equal_mean_free_paths": {"field along a": -10.3, "field along c": 3.79, "mean": -5.63}, "equal_relaxation_times": {"field along a": -17.7, "field along c": 11.0, "mean": -8.15}}, "PBEsol": {"equal_mean_free_paths": {"field along a": -9.57, "field along c": 4.29, "mean": -4.95}, "equal_relaxation_times": {"field along a": -16.3, "field along c": 10.3, "mean": -7.39}}, "LAK": {"equal_mean_free_paths": {"field along a": -13.2, "field along c": 1.92, "mean": -8.13}, "equal_relaxation_times": {"field along a": -17.8, "field along c": 10.4, "mean": -8.38}}, "HSE06": {"equal_mean_free_paths": {"field along a": -8.09, "field along c": 4.52, "mean": -3.88}, "equal_relaxation_times": {"field along a": -18.6, "field along c": 9.95, "mean": -9.08}}, "r²SCAN with spin–orbit coupling": {"equal_mean_free_paths": {"field along a": -11.4, "field along c": 0.198, "mean": -7.53}, "equal_relaxation_times": {"field along a": -13.2, "field along c": 3.97, "mean": -7.5}}}, "its_mean_for_equal_paths": {"sign": "All 5 methods with a value have it negative, though they share that assumption.", "range_across_methods_1e-10_m3_C": 4.25, "as_percent_of_their_mean_size": 71.0}, "from_that_mean": {"r²SCAN": {"sign": "as of electrons", "Hall_density_1e22_per_cm3": 1.11, "Hall_density_per_atom": 0.334, "Hall_mobility_for_each_nm_of_path_cm2_V_s": 1.68}, "PBEsol": {"sign": "as of electrons", "Hall_density_1e22_per_cm3": 1.26, "Hall_density_per_atom": 0.38, "Hall_mobility_for_each_nm_of_path_cm2_V_s": 1.5}, "LAK": {"sign": "as of electrons", "Hall_density_1e22_per_cm3": 0.768, "Hall_density_per_atom": 0.231, "Hall_mobility_for_each_nm_of_path_cm2_V_s": 2.51}, "HSE06": {"sign": "as of electrons", "Hall_density_1e22_per_cm3": 1.61, "Hall_density_per_atom": 0.484, "Hall_mobility_for_each_nm_of_path_cm2_V_s": 1.13}, "r²SCAN with spin–orbit coupling": {"sign": "as of electrons", "Hall_density_1e22_per_cm3": 0.829, "Hall_density_per_atom": 0.25, "Hall_mobility_for_each_nm_of_path_cm2_V_s": 1.97}}, "by_band_in_r²SCAN_for_equal_paths": {"about": "The bands near the Fermi level, upwards in energy, but for those with next to no part. Two that a screw axis sticks together on a face of the zone count as one.", "bands": [{"percent_of_the_conductivity": 76.8, "part_of_the_mean_Hall_coefficient_1e-10_m3_C": -3.46}, {"percent_of_the_conductivity": 22.6, "part_of_the_mean_Hall_coefficient_1e-10_m3_C": -1.67}, {"percent_of_the_conductivity": 0.6, "part_of_the_mean_Hall_coefficient_1e-10_m3_C": -0.485}, {"percent_of_the_conductivity": 0.0, "part_of_the_mean_Hall_coefficient_1e-10_m3_C": -0.015}]}, "magnetoresistance": {"about": "The rise of the resistivity in a field, in % and to no finer than 0.001, for equal paths. It depends only on the field times the path. A mean is over fields and currents along x, y and z. These values have no lab check.", "transverse_mean": {"r²SCAN": {"100 T nm": 2.3, "1000 T nm": 52.0}, "PBEsol": {"100 T nm": 2.4, "1000 T nm": 53.0}, "LAK": {"100 T nm": 2.3, "1000 T nm": 52.0}, "HSE06": {"100 T nm": 2.1, "1000 T nm": 51.0}, "r²SCAN with spin–orbit coupling": {"100 T nm": 1.2, "1000 T nm": 41.0}}, "longitudinal_mean": {"r²SCAN": {"100 T nm": 1.6, "1000 T nm": 33.0}, "PBEsol": {"100 T nm": 1.6, "1000 T nm": 33.0}, "LAK": {"100 T nm": 1.6, "1000 T nm": 34.0}, "HSE06": {"100 T nm": 1.5, "1000 T nm": 31.0}, "r²SCAN with spin–orbit coupling": {"100 T nm": 0.71, "1000 T nm": 20.0}}, "in_r²SCAN_at_100_T_nm": {"field along x": {"current along x": 0.54, "current along y": 0.53, "current along z": 2.7}, "field along y": {"current along x": 0.53, "current along y": 0.55, "current along z": 2.7}, "field along z": {"current along x": 3.7, "current along y": 3.7, "current along z": 3.6}}}, "Fermi_surface": {"r²SCAN": {"rho_lambda_1e-16_ohm_m2": {"along a": 24.8, "along c": 110.0, "mean": 33.4}, "mean_speed_1e5_m_s": 5.76, "ballistic_conductance_1e15_S_m2": {"(0001)": 0.104, "(10-10)": 0.262, "(11-20)": 0.273, "(10-11)": 0.26}}, "PBEsol": {"rho_lambda_1e-16_ohm_m2": {"along a": 24.8, "along c": 95.1, "mean": 32.9}, "mean_speed_1e5_m_s": 5.91, "ballistic_conductance_1e15_S_m2": {"(0001)": 0.111, "(10-10)": 0.264, "(11-20)": 0.275, "(10-11)": 0.262}}, "LAK": {"rho_lambda_1e-16_ohm_m2": {"along a": 24.2, "along c": 100.0, "mean": 32.4}, "mean_speed_1e5_m_s": 5.47, "ballistic_conductance_1e15_S_m2": {"(0001)": 0.112, "(10-10)": 0.27, "(11-20)": 0.28, "(10-11)": 0.268}}, "HSE06": {"rho_lambda_1e-16_ohm_m2": {"along a": 25.1, "along c": 130.0, "mean": 34.4}, "mean_speed_1e5_m_s": 6.34, "ballistic_conductance_1e15_S_m2": {"(0001)": 0.0937, "(10-10)": 0.257, "(11-20)": 0.268, "(10-11)": 0.255}}, "r²SCAN with spin–orbit coupling": {"rho_lambda_1e-16_ohm_m2": {"along a": 30.5, "along c": 78.9, "mean": 38.3}, "mean_speed_1e5_m_s": 4.39, "ballistic_conductance_1e15_S_m2": {"(0001)": 0.115, "(10-10)": 0.221, "(11-20)": 0.225, "(10-11)": 0.22}}}, "at_0_K": {"Hall_coefficient_1e-10_m3_C": {"r²SCAN": {"equal_mean_free_paths": {"field along a": -5.64, "field along c": 4.48, "mean": -2.27}, "equal_relaxation_times": {"field along a": -17.6, "field along c": 11.7, "mean": -7.84}}}, "largest_change_of_a_component_with_finer_meshes_and_sheets_in_r²SCAN": {"equal_mean_free_paths": {"1e-10_m3_C": 0.017, "percent_of_the_largest_component": 0.3}, "equal_relaxation_times": {"1e-10_m3_C": 0.079, "percent_of_the_largest_component": 0.4}}}, "copper_calculated_likewise": {"Hall_coefficient_at_295_K_1e-10_m3_C": {"with_the_phonons'_scattering": {"r²SCAN": -0.399, "PBEsol": -0.389, "RPBE": -0.477}, "equal_mean_free_paths": {"r²SCAN": -0.357, "PBEsol": -0.358, "LAK": -0.35, "HSE06": -0.375}, "equal_relaxation_times": {"r²SCAN": -0.452, "PBEsol": -0.453, "LAK": -0.444, "HSE06": -0.472}}, "transverse_magnetoresistance_at_100_T_nm_percent": {"r²SCAN": 0.027, "PBEsol": 0.027, "LAK": 0.027, "HSE06": 0.028}}, "structure_in_r²SCAN": {"conventional_cell": {"lengths_A": [4.33, 4.33, 38.9703], "angles_deg": [90.0, 90.0, 120.0]}, "primitive_vectors_A": [[2.165, 1.25, 12.9901], [-2.165, 1.25, 12.9901], [0.0, -2.4999, 12.9901]], "fractional_sites": [["Bi", 0.0, 0.0, 0.0], ["Bi", 0.4265, 0.4265, 0.4265], ["Bi", 0.5735, 0.5735, 0.5735], ["Se", 0.1286, 0.1286, 0.1286], ["Se", 0.8714, 0.8714, 0.8714], ["Se", 0.2914, 0.2914, 0.2914], ["Se", 0.7086, 0.7086, 0.7086]]}, "notes_on_the_results": {"doubts": ["In r²SCAN its ρλ differs 4.4-fold between directions, so a polycrystal's Hall coefficient can lie far from this mean."]}, "run_times": ["r²SCAN relaxation of the crystal, with a search for lower electronic states, in our DFT code (7 atoms): 239 s on 32 vCPUs (Intel Xeon).", "r²SCAN Fermi sheets at 295 K, with their orbits in a magnetic field, in our DFT code (7 atoms): 257 s on 16 vCPUs (Intel Xeon).", "r²SCAN Fermi sheets at 0 K, with their orbits in a magnetic field, in our DFT code, 2 runs (7 atoms): 38 to 199 s each on 16 vCPUs (Intel Xeon).", "PBEsol Fermi sheets at 295 K, with their orbits in a magnetic field, in our DFT code (7 atoms): 85 s on 16 vCPUs (Intel Xeon).", "LAK Fermi sheets at 295 K, with their orbits in a magnetic field, in our DFT code (7 atoms): 192 s on 16 vCPUs (Intel Xeon).", "HSE06 Fermi sheets at 295 K, with their orbits in a magnetic field, in our DFT code (7 atoms): 126 s on 16 vCPUs (AMD EPYC).", "r²SCAN with spin–orbit coupling Fermi sheets at 295 K, with their orbits in a magnetic field, in our DFT code (7 atoms): 108 s on 16 vCPUs (AMD EPYC)."]}